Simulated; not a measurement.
{"step": "HCOO* → HCO* + O*", "face": "Cu(111)", "about": "Part of a network of reactions for the thermal atomic layer deposition of Cu on itself. The slab was cut from the crystal at rev-vdW-DF2's lattice (a = 3.608 Å), and is 6.2 Å thick, with its lowest 50% of atoms held. In rev-vdW-DF2's tests of this slab with Cl, CO and an adatom, a finer k-mesh than the energies' moved an energy of adsorption by up to 0.02 eV (1.4%), a wider cell (where the site was the same) by 0.03 eV (2.2%), and more held layers by 0.04 eV (3.0%), where the percentages are of those energies' mean size.", "method": "Plane-wave PAW DFT in our DFT code. rev-vdW-DF2 made the structures and vibrations, from starts that learned potentials proposed, and r²SCAN+rVV10, optB88-vdW and RPBE are single points on those structures. optB88-vdW is close kin to rev-vdW-DF2, so their agreement shows little, and RPBE has no dispersion, so it binds large fragments too weakly. A star marks what is adsorbed. Each fragment is alone in its cell on a clean face, where a film that grows is crowded and rough. Energies are electronic, with no zero-point energy unless they say so. The slab is Cu64, with its lowest 32 atoms held, in a cell of 0.90 nm² by 22.5 Å, with a dipole correction. Its k-mesh is 2×2 shifted for structures and 4×4 shifted for energies, which are extrapolated from a Gaussian smearing of 0.2 eV. Each energy had a search for lower electronic states. rev-vdW-DF2's also tested for a magnet, and the other methods have spin only where it found one. Wavenumbers are with the slab held still, so by the reduced mass the stretch of a bond to one of its atoms is too low, by up to about half where that atom is much the lighter. Reactants and products are each at their lowest found, and apart, from runs that aren't among those timed here. Atoms count as bonded within 1.22 times the sum of their covalent radii plus 0.1 Å, and hollows of different stacking aren't told apart.", "search": "The learned potential PET-MAD began 18 scans and 40 guesses with the bonds half made, and refined the lowest, which it also tried at 24 other places. Another learned potential climbed from 32 copies of the lowest tops. DFT tried 2 of the lowest paths, and a lower one may exist. Moves between sites and conformers are taken to be faster than the step. One calculator jumped between all these structures, which is the likely cause of any warning on its trajectory's energy.", "known_errors": ["Against 15 barriers of small molecules on Ru, Rh, Ir and NiAl, derived from measurements (three are those of functionals that match molecular beams, one of them RPBE), the mean absolute error was 0.41 eV (46% of the mean size) in rev-vdW-DF2, 0.50 (55%) in r²SCAN+rVV10, 0.35 (39%) in optB88-vdW and 0.16 (18%) in RPBE. On average rev-vdW-DF2 put the 7 from the gas 0.56 eV (77%) too low, the 5 splittings on the surface 0.29 eV (31%) too low and the 3 recombinations 0.28 eV (22%) too high. In rev-vdW-DF2, 29 differences between them of over 0.2 eV (0.87 on average) were 58% off, and 86% had the right sign. So rev-vdW-DF2 missed our pass mark (0.2 eV and 25%, with differences under 50% off and 85% right in sign). RPBE met it. Trends between faces are barely tested. No measured case had a halogen, a precursor or a large ligand, or was on Mo or a silicide.", "A random 162 steps were searched again on PET-MAD alone, about three times as hard and from another seed. In rev-vdW-DF2 its top was over 0.1 eV lower (about 14% of a typical barrier) in 24, and that much higher in 11. Only 10 of the lower ones were converged saddles that lead to the products, and those were at most 0.5 eV lower.", "As a test of the program alone, VASP made r²SCAN+rVV10 single points on the same structures for 1099 steps of smaller fragments without spin. Its barriers differed from our DFT code's by a mean 0.004 eV (0.6% of their mean size), and by at most 0.03."], "outcome": "The top is a saddle that was converged on DFT's forces, with a negative curvature along its mode. DFT relaxations from its two sides gave the structures before and after it. Those could stop at 0.05 eV/Å, so either may be a shelf and no true minimum.", "top_above_the_reactants_eV": {"rev-vdW-DF2": 1.98, "r²SCAN+rVV10": 1.92, "optB88-vdW": 1.99, "RPBE": 2.23, "range": "0.31 eV, 15% of their mean size (0.07 eV without RPBE)"}, "reaction_energy_eV": {"rev-vdW-DF2": 1.8, "r²SCAN+rVV10": 1.69, "optB88-vdW": 1.8, "RPBE": 1.99, "range": "0.30 eV, 16% of their mean size (0.11 eV without RPBE)", "signs": "agree"}, "rates": {"about": "By transition-state theory, at kT/h over the highest in free energy of the top and the two sides, with no tunnelling, diffusion or count of equivalent paths. Where two fragments meet, a constant is per site, and is to be multiplied by both coverages. The adsorbate's atoms vibrate harmonically on a rigid slab, with imaginary modes and those under 50 cm⁻¹ raised to that, which understates the entropy of what is loosely bound.", "°C": [200, 300, 400], "forward": {"rev-vdW-DF2_zero_point_change_to_the_top_eV": -0.09, "rev-vdW-DF2_prefactor_over_the_top_at_300_°C_per_s": "1.2e+12", "log10_rate_constant_per_s": {"rev-vdW-DF2": [-8.0, -4.5, -2.0], "r²SCAN+rVV10": [-7.4, -4.0, -1.5], "optB88-vdW": [-8.2, -4.6, -2.1], "RPBE": [-10.8, -6.7, -3.9], "range": [3.4, 2.7, 2.4], "range_without_RPBE": [0.8, 0.6, 0.6]}}, "backward": {"rev-vdW-DF2_zero_point_change_to_the_top_eV": 0.0, "rev-vdW-DF2_prefactor_over_the_top_at_300_°C_per_s": "1.8e+12", "log10_rate_constant_per_s": {"rev-vdW-DF2": [10.4, 10.7, 10.9], "r²SCAN+rVV10": [9.7, 10.2, 10.5], "optB88-vdW": [10.2, 10.6, 10.8], "RPBE": [9.7, 10.2, 10.5], "range": [0.7, 0.5, 0.4], "range_without_RPBE": [0.7, 0.5, 0.4]}}}, "in_rev-vdW-DF2": {"apart": {"HCOO*": "O to 1 Cu (×2)", "HCO*": "C to 1 Cu; O to 1 Cu", "O*": "O to 3 Cu"}, "along_the_path": {"before": {"eV_against_the_top_on_the_structures_mesh": -2.04, "parting_C2–O4_Å": 1.26, "bonded": "O to 1 Cu (×2)"}, "top": {"eV_against_the_top_on_the_structures_mesh": 0.0, "parting_C2–O4_Å": 2.12, "bonded": "O to 1 Cu; C to 1 Cu; O to 3 Cu"}, "after": {"eV_against_the_top_on_the_structures_mesh": -0.2, "parting_C2–O4_Å": 2.95, "bonded": "O to 1 Cu; C to 2 Cu; O to 3 Cu"}}, "at_the_top": {"bonds_to_the_slab_Å": {"O1–Cu(s)": [2.14], "C2–Cu(s)": [1.96], "O4–Cu(s)": [1.91, 1.91, 1.99]}, "own_bonds_Å": {"O1–C2": 1.23, "C2–H3": 1.11}, "bader_charge_e": -1.11, "bader_charges_e": {"O1": -1.09, "C2": 0.8, "H3": 0.1, "O4": -0.93}, "work_function_eV": {"clean": 5.02, "with_it": 4.98}, "d_band_centre_of_the_bonded_atoms_when_clean_eV": -2.44, "largest_move_of_a_slab_atom_Å": 0.17, "wavenumbers_cm-1": "164i 125 201 251 298 381 396 471 741 1142 1512 2897", "structure_Å": "O1 0.00 0.00 2.06; C2 0.51 1.10 1.90; H3 0.81 1.74 2.75; O4 2.50 0.78 1.21; Cu(s) -0.15 -0.70 0.05; Cu(s) 1.10 1.68 0.12; Cu(s) 2.48 -0.72 0.04; Cu(s) 3.78 1.64 0.09"}}, "run_times": ["a search for a fragment's poses with the learned potential PET-MAD (68 atoms): 289 s on 16 vCPUs (Intel Xeon).", "a search for a step's saddles with the learned potential PET-MAD (68 atoms): 837 s on 16 vCPUs (AMD EPYC).", "rev-vdW-DF2 search for a saddle and its ends in our DFT code, with the learned potential PET-MAD choosing the steps (68 atoms): 494 s on 16 vCPUs (AMD EPYC).", "rev-vdW-DF2 relaxation of a slab in our DFT code (64 atoms): 33 s on 16 vCPUs (AMD EPYC).", "rev-vdW-DF2 single point on a slab in our DFT code, with a search for lower electronic states, 3 runs (64 to 68 atoms): 61 to 617 s each on 16 vCPUs (AMD EPYC, Intel Xeon).", "r²SCAN+rVV10 single point on a slab in our DFT code, with a search for lower electronic states, 2 runs (64 to 68 atoms): 156 to 245 s each on 16 vCPUs (AMD EPYC, Intel Xeon).", "optB88-vdW single point on a slab in our DFT code, with a search for lower electronic states, 2 runs (64 to 68 atoms): 51 to 190 s each on 16 vCPUs (AMD EPYC, Intel Xeon).", "RPBE single point on a slab in our DFT code, with a search for lower electronic states, 2 runs (64 to 68 atoms): 42 to 69 s each on 16 vCPUs (AMD EPYC).", "searches for saddles and their ends with a learned potential, and not DFT (68 atoms): 33 s on one shared H100.", "rev-vdW-DF2 force constants of an adsorbate by finite differences in our DFT code (68 atoms): 665 s on 16 vCPUs (Intel Xeon)."]}